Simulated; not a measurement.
{"step": "Ru(Cp)* → Ru* + (Cp)*", "abbreviations": {"Cp": "cyclopentadienyl, C5H5"}, "face": "RuAl(110)", "about": "Part of a network of reactions for the thermal atomic layer deposition of RuAl on itself. The slab was cut from the crystal at rev-vdW-DF2's lattice (a = 2.993 Å), and is 6.3 Å thick, with its lowest 50% of atoms held and Al and Ru outermost. In rev-vdW-DF2 its surface energy is 42% above that of the lowest face that was tried, (100), at chemical potentials midway between those of the film's equilibria with its two neighbouring solids. In rev-vdW-DF2's tests of this slab with Cl, CO and an adatom, a finer k-mesh than the energies' moved an energy of adsorption by up to 0.007 eV (0.4%), a wider cell (where the site was the same) by 0.01 eV (0.6%), and more held layers by 0.05 eV (2.7%), where the percentages are of those energies' mean size. The clean slab has no moment in rev-vdW-DF2, but r²SCAN+rVV10 has a magnetic state that is 1 meV an atom lower, which isn't used.", "method": "Plane-wave PAW DFT in our DFT code. rev-vdW-DF2 made the structures and vibrations, from starts that learned potentials proposed, and r²SCAN+rVV10, optB88-vdW and RPBE are single points on those structures. optB88-vdW is close kin to rev-vdW-DF2, so their agreement shows little, and RPBE has no dispersion, so it binds large fragments too weakly. A star marks what is adsorbed. Each fragment is alone in its cell on a clean face, where a film that grows is crowded and rough. Energies are electronic, with no zero-point energy unless they say so. The slab is Al32Ru32, with its lowest 32 atoms held, in a cell of 1.01 nm² by 25 Å, with a dipole correction. Its k-mesh is 2×2 shifted for structures and 3×3 for energies, which are extrapolated from a Gaussian smearing of 0.2 eV. Each energy had a search for lower electronic states. rev-vdW-DF2's also tested for a magnet, and the other methods have spin only where it found one. Wavenumbers are with the slab held still, so by the reduced mass the stretch of a bond to one of its atoms is too low, by up to about half where that atom is much the lighter. Reactants and products are each at their lowest found, and apart, from runs that aren't among those timed here. Atoms count as bonded within 1.22 times the sum of their covalent radii plus 0.1 Å, and hollows of different stacking aren't told apart.", "search": "The learned potential PET-MAD began 32 scans, and refined the lowest, which it also tried at 24 other places. Another learned potential climbed from 32 copies of the lowest tops. DFT tried 2 of the lowest paths, and a lower one may exist. Moves between sites and conformers are taken to be faster than the step. One calculator jumped between all these structures, which is the likely cause of any warning on its trajectory's energy.", "known_errors": ["Against 15 barriers of small molecules on Ru, Rh, Ir and NiAl, derived from measurements (three are those of functionals that match molecular beams, one of them RPBE), the mean absolute error was 0.41 eV (46% of the mean size) in rev-vdW-DF2, 0.50 (55%) in r²SCAN+rVV10, 0.35 (39%) in optB88-vdW and 0.16 (18%) in RPBE. On average rev-vdW-DF2 put the 7 from the gas 0.56 eV (77%) too low, the 5 splittings on the surface 0.29 eV (31%) too low and the 3 recombinations 0.28 eV (22%) too high. In rev-vdW-DF2, 29 differences between them of over 0.2 eV (0.87 on average) were 58% off, and 86% had the right sign. So rev-vdW-DF2 missed our pass mark (0.2 eV and 25%, with differences under 50% off and 85% right in sign). RPBE met it. Trends between faces are barely tested. No measured case had a halogen, a precursor or a large ligand, or was on Mo or a silicide.", "In all 26 whole reactions that were checked against tabulated enthalpies (of metal halides, carbonyls and RuO₄), all four methods put the way from the gaseous precursor to the film too far uphill, by a mean 1.6 to 1.9 eV a molecule (47% to 57% of the mean size). Their spread doesn't show this error, and how it's shared among the steps is unknown.", "A random 162 steps were searched again on PET-MAD alone, about three times as hard and from another seed. In rev-vdW-DF2 its top was over 0.1 eV lower (about 14% of a typical barrier) in 24, and that much higher in 11. Only 10 of the lower ones were converged saddles that lead to the products, and those were at most 0.5 eV lower.", "As a test of the program alone, VASP made r²SCAN+rVV10 single points on the same structures for 1099 steps of smaller fragments without spin. Its barriers differed from our DFT code's by a mean 0.004 eV (0.6% of their mean size), and by at most 0.03."], "outcome": "The top is a saddle that was converged on DFT's forces, with a negative curvature along its mode. DFT relaxations from its two sides gave the structures before and after it. Those could stop at 0.05 eV/Å, so either may be a shelf and no true minimum. It's the highest point of a path of several stages, not all of which DFT followed.", "top_above_the_reactants_eV": {"rev-vdW-DF2": 1.5, "r²SCAN+rVV10": 1.59, "optB88-vdW": 1.54, "RPBE": 2.0, "range": "0.50 eV, 30% of their mean size (0.09 eV without RPBE)"}, "reaction_energy_eV": {"rev-vdW-DF2": 0.86, "r²SCAN+rVV10": 0.87, "optB88-vdW": 0.98, "RPBE": 1.33, "range": "0.47 eV, 47% of their mean size (0.12 eV without RPBE)", "signs": "agree"}, "rates": {"about": "By transition-state theory, at kT/h over the highest in free energy of the top and the two sides, with no tunnelling, diffusion or count of equivalent paths. Where two fragments meet, a constant is per site, and is to be multiplied by both coverages. The adsorbate's atoms vibrate harmonically on a rigid slab, with imaginary modes and those under 50 cm⁻¹ raised to that, which understates the entropy of what is loosely bound.", "°C": [200, 300, 400], "forward": {"rev-vdW-DF2_zero_point_change_to_the_top_eV": -0.11, "rev-vdW-DF2_prefactor_over_the_top_at_300_°C_per_s": "8.2e+11", "log10_rate_constant_per_s": {"rev-vdW-DF2": [-2.9, -0.3, 1.6], "r²SCAN+rVV10": [-3.9, -1.1, 0.9], "optB88-vdW": [-3.3, -0.6, 1.3], "RPBE": [-8.2, -4.6, -2.1], "range": [5.3, 4.3, 3.7], "range_without_RPBE": [1.0, 0.8, 0.7]}}, "backward": {"rev-vdW-DF2_zero_point_change_to_the_top_eV": -0.06, "rev-vdW-DF2_prefactor_over_the_top_at_300_°C_per_s": "7.2e+12", "log10_rate_constant_per_s": {"rev-vdW-DF2": [6.5, 7.7, 8.5], "r²SCAN+rVV10": [5.7, 7.0, 7.9], "optB88-vdW": [7.4, 8.4, 9.1], "RPBE": [6.3, 7.5, 8.3], "range": [1.7, 1.4, 1.2], "range_without_RPBE": [1.7, 1.4, 1.2]}}}, "in_rev-vdW-DF2": {"apart": {"Ru(Cp)*": "Ru to 2 Al and 2 Ru", "Ru*": "Ru to 2 Al and 2 Ru", "(Cp)*": "C to 1 Al and 1 Ru (×2); C to 1 Ru (×3)"}, "along_the_path": {"before": {"eV_against_the_top_on_the_structures_mesh": -0.21, "parting_Ru1–C6_Å": 2.14, "bonded": "Ru to 2 Al and 2 Ru; C to 1 Ru (×2); C to 1 Al; C to 1 Al and 1 Ru"}, "top": {"eV_against_the_top_on_the_structures_mesh": 0.0, "parting_Ru1–C6_Å": 2.72, "bonded": "Ru to 2 Al and 2 Ru; C to 1 Ru (×3); C to 1 Al"}, "after": {"eV_against_the_top_on_the_structures_mesh": -0.22, "parting_Ru1–C6_Å": 3.73, "bonded": "Ru to 2 Al and 2 Ru; C to 1 Ru (×3)"}}, "at_the_top": {"bonds_to_the_slab_Å": {"Ru1–Ru(s)": [2.3, 2.4], "Ru1–Al(s)": [2.51, 2.75], "C2–Ru(s)": [2.2], "C4–Ru(s)": [2.36], "C8–Al(s)": [2.5], "C10–Ru(s)": [2.3]}, "own_bonds_Å": {"C2–C4": 1.44, "C4–C6": 1.46, "C6–C8": 1.4, "C2–C10": 1.48, "C8–C10": 1.47}, "bader_charge_e": -1.2, "bader_charges_e": {"Ru1": -0.66, "C2": -0.12, "C4": -0.13, "C6": -0.1, "C8": -0.17, "C10": -0.22}, "work_function_eV": {"clean": 4.91, "with_it": 4.2}, "d_band_centre_of_the_bonded_atoms_when_clean_eV": -0.83, "largest_move_of_a_slab_atom_Å": 0.23, "wavenumbers_cm-1": "94i 84 108 131 143 174 202 228 299 521 558 637 671 752 768 784 841 865 919 933 985 1026 1034 1199 1246 1294 1324 1384 2864 2918 3066 3101 3104", "structure_Å": "Ru1 0.00 0.00 1.56; C2 -4.65 0.62 2.15; H3 -5.50 1.18 2.53; C4 -3.29 1.05 2.34; H5 -3.01 2.03 2.73; C6 -2.50 -0.15 2.63; H7 -1.54 -0.15 3.18; C8 -3.31 -1.28 2.47; H9 -3.02 -2.31 2.69; C10 -4.66 -0.86 2.10; H11 -5.52 -1.44 2.47; Al(s) -1.54 1.25 0.03; Al(s) 2.01 -1.19 0.12; Ru(s) -0.69 -1.43 -0.10; Ru(s) 1.19 1.34 -0.03; Ru(s) -4.08 1.29 0.13; Al(s) -3.27 -1.24 -0.03; Ru(s) -5.76 -1.28 0.13"}}, "run_times": ["a search for a fragment's poses with the learned potential PET-MAD (75 atoms): 329 s on 16 vCPUs (AMD EPYC).", "a search for a step's saddles with the learned potential PET-MAD (75 atoms): 2,224 s on 16 vCPUs (Intel Xeon).", "rev-vdW-DF2 search for a saddle and its ends in our DFT code, with the learned potential PET-MAD choosing the steps, 2 runs (75 atoms): 434 to 1,189 s each on 16 vCPUs (AMD EPYC, Intel Xeon).", "rev-vdW-DF2 relaxation of a slab in our DFT code (64 atoms): 22 s on 16 vCPUs (AMD EPYC).", "rev-vdW-DF2 single point on a slab in our DFT code, with a search for lower electronic states, 3 runs (64 to 75 atoms): 15 to 615 s each on 16 vCPUs (AMD EPYC, Intel Xeon).", "r²SCAN+rVV10 single point on a slab in our DFT code, with a search for lower electronic states, 2 runs (64 to 75 atoms): 123 to 202 s each on 16 vCPUs (AMD EPYC, Intel Xeon).", "optB88-vdW single point on a slab in our DFT code, with a search for lower electronic states, 2 runs (64 to 75 atoms): 29 to 54 s each on 16 vCPUs (AMD EPYC, Intel Xeon).", "RPBE single point on a slab in our DFT code, with a search for lower electronic states, 2 runs (64 to 75 atoms): 24 to 103 s each on 16 vCPUs (AMD EPYC, Intel Xeon).", "searches for saddles and their ends with a learned potential, and not DFT (75 atoms): 28 s on one shared H100.", "rev-vdW-DF2 force constants of an adsorbate by finite differences in our DFT code, 2 runs (75 atoms): 509 to 647 s each on 16 vCPUs (AMD EPYC, Intel Xeon)."]}